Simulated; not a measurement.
{"formula": "InTe", "space_group": "Fm-3m", "property": "phonon-limited electrical resistivity", "method": {"name": "Harmonic phonons and their coupling to the electrons by linear response in r²SCAN, without spin–orbit coupling, and then the Boltzmann equation, whose result our own script scales to the converged plasma energy", "program": "dft", "known_error": "In our tests it gave 0.35 to 1.6 times the measured resistivities of 37 compounds, and typically 0.85 times."}, "notes": ["The mesh of phonons stands for a supercell 13 Å wide. The electrons' smearing of 0.4 eV, with which the phonons were calculated, can hide a weak charge-density wave. For the sums over the Fermi surface, the phonons and their coupling were interpolated onto a much denser mesh.", "The wire is a square one along an edge of the cubic cell, whose walls scatter every electron diffusely. Wires in other directions may differ: in our two tests on cubic metals, they gave up to 7% more in NiAl, and about twice as much in ReO₃.", "In our tests on 20 superconductors, λ in r²SCAN was typically 1.5 times the value inferred from experiment.", "The remaining notes are on the crystal's structure and ground state.", "The measured crystal that matches it was made under high pressure, and may be only metastable at normal pressure.", "A real form can lie above another if it is made at high pressure or temperature. DFT can also misrank two forms, as r²SCAN puts rutile above anatase, and hcp Co above bcc."], "caution": "Some of these results are doubtful; see the notes after them.", "values": {"resistivity_300K_microohm_cm": 25, "resistivity_rise_300K_percent_per_K": 0.34, "resistivity_77K_microohm_cm": 5.5, "resistivity_of_8nm_wire_along_best_of_three_axes_300K_microohm_cm": 35, "current_weighted_mean_free_path_300K_nm": 5.3, "drude_lifetime_300K_fs": 4.5, "electronic_thermal_conductivity_by_wiedemann_franz_300K_W_per_m_K": 30, "plasma_energy_eV": 6.6, "root_mean_square_fermi_speed_1e6_m_per_s": 1.08, "states_of_both_spins_at_fermi_level_per_eV_per_atom": 0.44, "electron_phonon_coupling_lambda": 0.79, "transport_electron_phonon_coupling": 0.91, "phonon_energy_below_which_half_of_the_transport_coupling_lies_meV": 9.2, "phonon_energy_below_which_half_of_the_resistivity_at_77K_lies_meV": 8.6}, "measured": ["Measured: electron–phonon coupling constant 0.78 (polycrystal, by McMillan's formula, McMillan equation from Tc and calorimetric Debye temperature).", "Measured: electron–phonon coupling constant 0.63 (cubic rocksalt, by McMillan's formula, specific heat with McMillan formula)."], "structure": {"cell": {"a": 6.19}, "sites": [["In", "4a", 0, 0, 0], ["Te", "4b", 0.5, 0.5, 0.5]], "relaxed_in": "r²SCAN+rVV10", "starting_structure": "a measured one from the Crystallography Open Database"}, "ground_state": {"method": "r²SCAN+rVV10", "program": "dft", "energy_above_hull_meV_per_atom": 48, "magnetic_order": "none"}, "notes_on_the_results": {"notes": ["The values aren't for the structure given, but for the one to which it relaxes again in r²SCAN without dispersion forces, where its volume is 1.9% larger.", "In μΩ cm, the resistivity is 1207 times the transport coupling, λ_tr, over the square of the plasma energy in eV, times 0.99 for how fully 300 K excites the phonons, and times 0.99 for the rest: the current favours the states that scatter least, and the bands change within kT of the Fermi level. The rise with temperature and the value at 77 K are by Ziman's formula, which at 77 K lay 10 to 80% above the full Boltzmann equation in our tests.", "The mean free path isn't scaled to the converged plasma energy, and its convergence with the mesh for the Fermi surface wasn't checked. With an eighth of the points on the mesh for the Fermi surface, the resistivity comes out 2% higher, and the wire's differs by 4%. The full mesh's density of states is within 3% of the converged one. The phonons' own mesh wasn't refined. The phonons were calculated directly at none of the wavevectors that would double the primitive cell, so an instability there could be missed.", "The remaining notes are on the crystal's structure and ground state.", "The crystal lies 48 meV per atom above another structure of this formula, one built by analogy with a form of InSe, in space group R3m."]}, "run_times": {"this_property": ["r²SCAN single point (2 atoms, 6×6×6 k-mesh): 4 s on 4 vCPUs (AMD EPYC).", "r²SCAN relaxation, 2 runs (2 atoms): 7 s (12×12×12 k-mesh, 4 steps) and 7 s (15×15×15 k-mesh, 3 steps) on 4 vCPUs (AMD EPYC).", "r²SCAN DFPT electron–phonon coupling with its ground state, Boltzmann resistivity and Eliashberg equations (2 atoms, 9×9×9 k-mesh, 3×3×3 q-mesh, 22×22×22 fine k- and q-mesh): 3.7 min on 16 vCPUs (AMD EPYC).", "Together these used 61 vCPU-minutes."]}}